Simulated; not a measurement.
{"formula": "Bi2O2S", "space_group": "I4/mmm", "property": "point defect", "of": {"defect": "O vacancy"}, "method": {"name": "r²SCAN supercell at one k-point, searched from several starting structures in PBEsol, corrected for its size, and set against HSE06's band edges", "program": "VASP 6.6.1, with our DFT code for the band edges and the permittivity, and pydefect 0.10.1 for the correction", "known_error": "Seven anion vacancies' levels were 0.6 eV from measured ones on average; formation energies were 0.5 eV off for Schottky and Frenkel pairs, nearly all in halides, and a like calculation of neutral oxygen vacancies was 0.8 eV off."}, "notes": ["The remaining notes are on the crystal's structure and ground state.", "Without spin–orbit coupling, the gap in r²SCAN of a compound of Pb, Bi or Po can be far wider than the real one, as it is in PbTe and Bi₂Te₃.", "With spin–orbit coupling a gap in r²SCAN is usually too narrow, so it needn't be nearer the real one than the gap without."], "caution": "Some of these results are doubtful; see the notes after them.", "values": {"host_band_gap_eV": 1.55, "stable_charges": [2, 0], "further_charges_may_be_stable": true, "transition_levels": [{"charges": "+2/0", "above_valence_band_eV": 1.52, "below_conduction_band_eV": 0.04}], "formation_energy_with_fermi_level_at_valence_band_top_eV": {"+2": -1.89, "0": 1.14}, "formation_energy_with_fermi_level_in_mid_gap_eV": -0.34, "growth_for_these_energies": {"favours_the_defect": "most", "chemical_potentials_from_elements_at_0_K_eV": {"O": -2.23}, "in_equilibrium_with": ["elemental Bi", "solid Bi₂OS₂ from the Materials Project"]}, "opposite_growth": {"chemical_potentials_from_elements_at_0_K_eV": {"O": -2.03}, "in_equilibrium_with": ["solid Bi₂O₂(SO₄) from OQMD"], "adds_to_formation_energy_eV": 0.2}}, "structure": {"cell": {"a": 3.839, "c": 12.029}, "sites": [["Bi", "4e", 0, 0, 0.356], ["O", "4d", 0, 0.5, 0.25], ["S", "2a", 0, 0, 0]], "relaxed_in": "r²SCAN", "starting_structure": "a calculated one from the Alexandria database"}, "ground_state": {"method": "r²SCAN", "program": "our DFT code", "energy_above_hull_meV_per_atom": 0, "magnetic_order": "none"}, "notes_on_the_results": {"notes": ["By its imaginary polar vibration the perfect crystal would distort at 0 K, and these numbers are for the undistorted form.", "Charges from +2 to 0 were calculated, in a supercell of 60 atoms whose images lie 10.9 Å apart. There, at one mean-value k-point, away from Γ, VASP relaxed six defect structures with PBEsol, and then, with r²SCAN, the best at each charge that the defect held. A relaxation stops, often at its first step in the second functional, once it is predicted to gain under 4 meV more in the first or 8 meV in the second, and that gain is counted. One that runs out of steps may have up to 50 meV left. The size correction (after Kumagai and Oba) uses a static permittivity taken as over 200. In our DFT code's perturbation theory with r²SCAN a polar vibration is imaginary, at 36i cm⁻¹, so the crystal has no static permittivity of its own, and that vibration is taken as real and very soft.", "Aligned by the mean electrostatic potential, HSE06's valence-band top lies 0.34 eV below r²SCAN's, and its conduction-band bottom 0.03 eV above r²SCAN's, whose gap is 1.19 eV with the supercell's settings. These values leave out spin–orbit coupling, which narrows the ground state's gap by 0.27 eV. Unless it is said below, a deep level stays put while those edges move, so its depth changes by that edge's shift.", "The level (+2/0) takes more than one electron at once, but there the charge +1 lies 0.03 eV higher by a hydrogen-like estimate, so near that a negative U isn't shown.", "At a charge of +2, its 4 nearest Bi (at first 2.30 Å away) move about 0.3 Å outwards, and its 4 nearest O (at first 2.71 Å away) move about 0.05 Å inwards. At a charge of 0, its 4 nearest Bi (at first 2.30 Å away) move by up to 0.3 Å outwards and 0.3 Å inwards, and its 4 nearest O (at first 2.71 Å away) move by under 0.05 Å on average.", "No run was made at a negative charge, since the search stops where PBEsol shows no level of the defect's own for more electrons, so such a state isn't ruled out.", "O₂ is taken as no richer than at 1000 K and 1 bar, and all else is at 0 K. With the Fermi level less than 0.95 eV above the valence-band top its energy is below zero, so it would form until it had pushed the Fermi level back.", "Another form of this crystal is 3 meV per atom lower, so this one may be unstable to a distortion that this supercell can't hold."]}, "run_times": {"this_property": ["Our DFT code, r²SCAN single point, 2 runs (5 atoms): 5 s (100 k-points) and 6 s (400 k-points) on 4 vCPUs (AMD EPYC).", "Our DFT code, HSE06 single point with band energies (5 atoms, 147 k-points, bands at 6 k-points): 42 s on 16 vCPUs (AMD EPYC).", "Our DFT code, r²SCAN single point with band energies (5 atoms, 243 k-points, bands at 4 k-points): 6 s on 4 vCPUs (AMD EPYC).", "Our DFT code, r²SCAN DFPT Γ-point phonons, permittivity and Born charges with their ground state (5 atoms, 147 k-points, 784-point k-mesh for the density and further k-points of its own for the field's response): 39 s on 4 vCPUs (AMD EPYC).", "Our DFT code, r²SCAN DFPT Γ-point phonons with their ground state (5 atoms, 800 k-points): 16 s on 16 vCPUs (AMD EPYC).", "pydefect, finite-size charge corrections, 6 runs: 2 to 3 s each on 4 vCPUs (AMD EPYC), summing to 15 s.", "Its runs, timed or not, include those on the perfect crystal, and any on an element, but not those behind its hull of competing phases."]}}